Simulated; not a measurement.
{"formula": "YInTe2", "space_group": "R3m", "property": "band gap under pressure", "method": {"name": "r²SCAN+rVV10, from cells of slightly less and more volume with the shape and atoms relaxed, at 0 K", "program": "dft", "known_error": "In our tests of r²SCAN on nine mostly stiff crystals without moments, the gap's dE/d ln V was on average 1.0 eV from the measured one and its dE/dP 7 meV per GPa, though a soft crystal's error per GPa can be many times that."}, "caution": "Some of these results are doubtful; see the notes after them.", "values": {"gap_slope_with_pressure_meV_per_GPa": null, "gap_slope_with_log_volume_eV": null, "least_direct_gap_slope_with_log_volume_eV": null, "hydrostatic_bulk_modulus_GPa": 32.9}, "structure": {"cell": {"a": 4.347, "c": 24.702}, "sites": [["Y", "3a", 0, 0, 0], ["In", "3a", 0, 0, 0.1684], ["Te", "3a", 0, 0, 0.4059], ["Te", "3a", 0, 0, 0.5943]], "relaxed_in": "r²SCAN+rVV10", "starting_structure": "a calculated one from the Alexandria database"}, "ground_state": {"method": "r²SCAN+rVV10", "program": "dft", "energy_above_hull_meV_per_atom": 43, "band_gap_eV": 0.09, "band_gap_with_spin_orbit_eV": 0.0, "magnetic_order": "none"}, "notes_on_the_results": {"notes": ["With 1% less and more volume (steps of 0.01 in ln V), and the shape and atoms relaxed, the pressure changes by +0.33 and −0.32 GPa, which is a bulk modulus of 32.9 GPa. Each 1% of volume changes a by 0.38% and c by 0.25%.", "The r²SCAN+rVV10 gap falls under 0.05 eV, which counts as none, when squeezed, so no slope is given. From the squeezed cell to the stretched one, the conduction bands begin 0.025, 0.087 and 0.148 eV above the top of the valence bands.", "Spin–orbit coupling closes the gap in r²SCAN+rVV10, so these values, which leave it out, may be far off.", "The remaining notes are on the crystal's structure and ground state.", "Another structure of this formula, one built by analogy with a form of TlYTe₂, in space group R-3m, lies 24 meV per atom below the crystal.", "In r²SCAN+rVV10, a gap as narrow as this crystal's is often half the real one, or less."]}, "run_times": {"this_property": ["r²SCAN+rVV10 relaxation in a fixed cell, 5 runs (4 atoms, 338 k-points): from 13 s (1 step) to 33 s (4 steps) on 4 vCPUs (Intel Xeon), summing to 1.8 min.", "r²SCAN+rVV10 single point with band energies, 3 runs (4 atoms, 196 k-points): from 19 s (bands at 99 k-points) to 23 s (bands at 151 k-points) on 4 vCPUs (Intel Xeon), summing to 62 s.", "Together these used 11 vCPU-minutes."]}}